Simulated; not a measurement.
{"formula": "LaSb3O9", "space_group": "Cmcm", "property": "Seebeck coefficient against doping and temperature", "of": {"carriers": "electrons"}, "method": {"name": "Boltzmann equation at a constant relaxation time, on HSE06's bands with spin–orbit coupling, as our own script fitted them to its levels and r²SCAN's", "program": "The DFT code and BoltzTraP2 26.3.1", "known_error": "In our only tests with gaps over 1 eV in r²SCAN, on three oxides and TiCoSb, whose gaps reach 2.2 eV, it fell short of all 14 measured coefficients, typically by a third. Our checks add no k-points between the lines that a note describes, so a value can occasionally be off by several times what they show, above all where many bands cross near an edge, as in a supercell."}, "notes": ["Each mass is that of one parabolic band with as many electrons and the same conductivity or Seebeck coefficient.", "The values without an axis are for grains of all orientations side by side.", "While one sign of carrier conducts, the coefficient depends on how the relaxation time changes with energy, and not on its length. The second set of values has scattering in proportion to the density of states, which in doped crystals missed measurements by more, nearly always falling short, and sometimes had the wrong sign.", "The highest power factor is sought among the dopings of 10¹⁷ to 10²¹ per cm³ that give the coefficient the carriers' own sign, and leave the Fermi level within 0.5 eV of the gap.", "Doping only moves the Fermi level in the static crystal's bands, which is crude at 10²¹ per cm³. Phonon drag and polarons are left out, and whether the crystal can be so doped or so heated isn't calculated.", "The remaining notes are on the crystal's structure and ground state.", "The gap in r²SCAN is typically 20 to 30% too narrow, by our tests."], "caution": "Some of these results are doubtful; see the notes after them.", "values": {"net_doping_per_cm3": [1e+18, 1e+19, 1e+20, 1e+21], "seebeck_coefficient_microvolt_per_K": {"300 K": [-364, -178, -51, null], "600 K": [-453, -259, -97, null], "900 K": [-507, -311, -135, null]}, "seebeck_coefficient_with_scattering_by_density_of_states_microvolt_per_K": {"300 K": [-321, -140, -30, null], "600 K": [-407, -215, -63, null], "900 K": [-457, -262, -93, null]}, "seebeck_coefficient_by_axis_microvolt_per_K": {"a": {"300 K": [-365, -178, -51, null], "600 K": [-454, -260, -97, null], "900 K": [-507, -311, -135, null]}, "b": {"300 K": [-364, -177, -51, null], "600 K": [-453, -259, -97, null], "900 K": [-506, -311, -134, null]}, "c": {"300 K": [-364, -177, -51, null], "600 K": [-453, -259, -96, null], "900 K": [-506, -310, -134, null]}}, "conductivity_over_relaxation_time_1e18_per_ohm_m_s": {"300 K": [0.076, 0.76, 7.1, null], "600 K": [0.074, 0.74, 7.0, null], "900 K": [0.072, 0.72, 6.9, null]}, "conductivity_over_relaxation_time_by_axis_1e18_per_ohm_m_s": {"a": {"300 K": [0.081, 0.81, 7.7, null], "600 K": [0.08, 0.79, 7.6, null], "900 K": [0.078, 0.77, 7.4, null]}, "b": {"300 K": [0.075, 0.75, 7.0, null], "600 K": [0.073, 0.73, 6.9, null], "900 K": [0.071, 0.71, 6.8, null]}, "c": {"300 K": [0.072, 0.71, 6.7, null], "600 K": [0.07, 0.7, 6.6, null], "900 K": [0.068, 0.67, 6.4, null]}}, "fermi_level_above_the_conduction_band_bottom_eV": {"300 K": [-0.04, 0.03, 0.21, null], "600 K": [-0.14, -0.01, 0.19, null], "900 K": [-0.26, -0.08, 0.17, null]}, "conductivity_mass_in_electron_masses": {"300 K": [0.37, 0.37, 0.4, null], "600 K": [0.38, 0.38, 0.4, null], "900 K": [0.39, 0.39, 0.41, null]}, "seebeck_mass_in_electron_masses": {"300 K": [0.37, 0.37, 0.37, null], "600 K": [0.37, 0.37, 0.37, null], "900 K": [0.37, 0.37, 0.38, null]}, "highest_power_factor_over_relaxation_time_1e10_W_per_m_K2_s": {"300 K": 2.5, "600 K": 6.9, "900 K": 12}, "doping_at_that_power_factor_per_cm3": {"300 K": 2e+19, "600 K": 5e+19, "900 K": 1e+20}, "seebeck_coefficient_at_that_power_factor_microvolt_per_K": {"300 K": -137, "600 K": -135, "900 K": -132}, "gap_of_these_bands_eV": 3.52}, "structure": {"cell": {"a": 6.556, "b": 8.894, "c": 11.816}, "sites": [["La", "4c", 0, 0.2552, 0.25], ["Sb", "4a", 0, 0, 0], ["Sb", "8f", 0, 0.3783, 0.5917], ["O", "4c", 0, 0.5607, 0.25], ["O", "8f", 0, 0.1638, 0.6151], ["O", "8f", 0, 0.3961, 0.074], ["O", "16h", 0.196, 0.112, 0.0984]], "relaxed_in": "r²SCAN", "starting_structure": "a measured one from the Crystallography Open Database"}, "ground_state": {"method": "r²SCAN", "program": "dft", "energy_above_hull_meV_per_atom": 0, "magnetic_order": "none"}, "notes_on_the_results": {"notes": ["The bands are r²SCAN's, corrected by a fit to HSE06's own levels at 37 k-points. Near the edges the fit misses a point that is left out of it by about 2 meV, on average.", "The bands have a gap of 3.52 eV, against a gap of 2.46 eV in r²SCAN with spin–orbit coupling. HSE06 places f bands only roughly, so these results would be unreliable if the narrow f bands of La lay near a band edge, which this calculation doesn't tell.", "Within 0.3 eV of their bottom, the conduction bands have minima at Γ (one valley).", "The sums count the calculated bands' states within 1.2 eV of the band edges, with BoltzTraP2's limit on the Fermi function's argument (fd._FD_XMAX) set to 60. For the second set, our script finds the mean squared velocity at each energy in bins of 0.005 meV, on up to eight randomly shifted k-meshes.", "BoltzTraP2 interpolated the bands from 639 k-points that symmetry leaves distinct, and misses further points near the edges by about 1 meV. The crystal's lattice planes lie up to 11.8 Å apart, so each k-point near a band edge was put on a line of 16 across the zone, at right angles to those planes. As a check, the sums were repeated with lines of half as many, and with a Fourier series that is smoother from one line to the next, each time with other random shifts. That changes the given tables of Seebeck coefficients and conductivities by 2% or less, with a coefficient's size taken as at least 86 μV/K and at most 500.", "A null Seebeck coefficient at one doping is where the Fermi level would lie over 0.5 eV beyond the gap, which wasn't calculated.", "The remaining notes are on the crystal's structure and ground state.", "The crystal's relaxation began in space group P2_1/m with 26 atoms in the primitive cell, and ended within 0.03 Å of the higher symmetry of space group Cmcm."]}, "run_times": {"this_property": ["r²SCAN+SOC single point with band energies, 9 runs (26 atoms, 24 k-points): from 26 s (bands at 7 k-points) to 2.3 min (bands at 72 k-points) on 16 vCPUs, summing to 12 min.", "r²SCAN+SOC single point with band energies, 4 runs (26 atoms, 24 k-points): from 21 s (bands at 6 k-points) to 55 s (bands at 36 k-points) on 16 vCPUs (AMD EPYC), summing to 2.8 min.", "Gaussian-process model of a hybrid's correction to the bands, 3 runs: 1 to 2 s each on 4 vCPUs (AMD EPYC), summing to 5 s.", "HSE06+SOC single point with band energies, 4 runs (26 atoms, 12 k-points, light settings): from 72 s (bands at 6 k-points) to 95 s (bands at 9 k-points) on 32 vCPUs (AMD EPYC), summing to 5.4 min.", "BoltzTraP2, band interpolation and Boltzmann transport, 3 runs (26 atoms, 17 bands): from 27 s (343 irreducible k-points) to 43 s (639 irreducible k-points) on 4 vCPUs (AMD EPYC), summing to 1.9 min.", "BoltzTraP2, band interpolation and search for valleys (26 atoms, 17 bands, 141 irreducible k-points): 4 s on 4 vCPUs (AMD EPYC).", "Together these used 7.1 vCPU-hours."]}}